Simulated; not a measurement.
{"formula": "Ti2VRu3", "space_group": "P4/mmm", "property": "Bader charges", "method": {"name": "r²SCAN, with Bader's analysis of the density", "program": "our DFT code", "known_error": "In our tests on over 100 crystals, our DFT code's and VASP's mean charges of an element differed by 0.01 e in the median, and by about 0.3 e at most, in perchlorates, where our DFT code's match a calculation with all the electrons."}, "notes": ["Sites are numbered by element in the order of the structure's list, and are given only where an element's atoms differ by 0.05 e or more.", "A Bader charge is not an oxidation state: in a salt it's usually smaller, and in an alloy it also counts how the atoms share the space.", "Our own script averages the atoms' charges, and gives any maximum of the density on a bond between two like atoms of a non-metal or metalloid to those atoms.", "Electrons between the atoms, as in an electride, count as an atom's unless the density has a maximum there."], "caution": "The crystal's structure or ground state is in some doubt; see the notes after the results.", "structure": {"cell": {"a": 3.047, "c": 9.094}, "sites": [["Ti", "2g", 0, 0, 0.3309], ["V", "1a", 0, 0, 0], ["Ru", "1d", 0.5, 0.5, 0.5], ["Ru", "2h", 0.5, 0.5, 0.1634]], "relaxed_in": "r²SCAN", "starting_structure": "a calculated one from the Alexandria database"}, "values": {"mean_charges_e": {"Ti": 1.45, "V": 1.09, "Ru": -1.33}, "charges_of_unlike_sites_e": {"Ru1": -1.42, "Ru2": -1.29}, "mean_basin_volumes_Å3": {"Ti": 9.0, "V": 9.7, "Ru": 18.9}}, "ground_state": {"method": "r²SCAN", "program": "our DFT code", "energy_above_hull_meV_per_atom": 20, "magnetic_order": "antiferromagnetic"}, "notes_on_the_results": {"notes": ["The remaining notes are on the crystal's structure and ground state.", "DFT often gives a metal weak moments that the real one lacks, so this one's may not be real."]}, "run_times": {"this_property": ["Our DFT code, r²SCAN single point with Bader charges (12 atoms, 512 k-points, spin-polarised): 83 s on 16 vCPUs (AMD EPYC)."]}}